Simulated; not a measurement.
{"formula": "Y3Co2Ge4", "space_group": "C2/m", "property": "surface energy and work function", "of": {"face": "(0 1 0)", "termination": "Y3Co2Ge4, with Y3Co2Ge4 at 2.08 Å beneath it as cut"}, "method": {"name": "r²SCAN on a slab", "program": "dft", "known_error": "In our r²SCAN tests on four faces of Fe and Ni, work functions were 0.25 to 1.0 eV too low, and Fe's mean surface energy matched measurement; other magnets' are untested."}, "notes": ["The slab was started in the crystal's magnetic order, and no other was tried at the face.", "The surface stress is rough: in our test on one face of a metal, it went from 0.8 to 1.9 N/m with the mesh and the thickness.", "The moments are sizes, for each element's outermost atoms, however deep those lie. Each is within a sphere whose radius is about 0.4 of its atom's shortest bond, so a change in that bond at the face changes the value by that alone.", "The cut breaks 19.6 Y–Ge (2.97 to 3.09 Å), 4.9 Co–Ge (2.34 to 2.35 Å), 4.9 Y–Co (3.00 to 3.01 Å) and 2.5 Ge–Ge (2.71 Å) bonds per nm², for the two new faces together.", "The slab is bare and stoichiometric. A learned potential (PET-OMat) chose its cut and starting positions, from which r²SCAN relaxed it. A reconstruction may have been missed, and no other thickness was tried.", "The remaining notes are on the crystal's structure and ground state.", "r²SCAN puts the magnetic metals Cr, Fe and Co too low in energy beside many of their compounds, so one that has been made can seem unstable, most of all where that element is among its competing phases.", "r²SCAN can give a metal moments that are too large, or that the real one lacks, and can choose the wrong order."], "structure": {"cell": {"a": 10.63, "b": 4.159, "c": 8.05, "beta": 107.89}, "sites": [["Y", "2a", 0, 0, 0], ["Y", "4i", 0.3753, 0, 0.3081], ["Co", "4i", 0.3111, 0, 0.6339], ["Ge", "4i", 0.098, 0, 0.4007], ["Ge", "4i", 0.29, 0, 0.9206]], "relaxed_in": "r²SCAN", "starting_structure": "a calculated one from the Materials Project", "slab": {"atoms": 90, "thickness_A": 10.4, "surface_cell": {"a": 8.05, "b": 20.29, "gamma": 85.7}}}, "values": {"surface_energy_J_per_m2": 1.46, "work_function_eV": 3.94, "tensile_surface_stress_averaged_over_directions_N_per_m": 1.4, "outer_atoms_move_out_from_slab_middle_A": {"Ge": 0.08, "Co": -0.09, "Y": {"least": -0.14, "greatest": 0.0}}, "moment_within_spheres_of_topmost_atoms_μB": {"Co": 1.74}, "their_moment_within_spheres_in_the_crystal_μB": {"Co": 1.21}}, "ground_state": {"method": "r²SCAN", "program": "dft", "energy_above_hull_meV_per_atom": 19, "magnetic_order": "antiferromagnetic"}, "run_times": {"this_property": ["The learned potential PET-OMat, first guess at the structure, which DFT may not use (18 atoms): 10 s on 4 vCPUs (AMD EPYC).", "The learned potential PET-OMat, screening and relaxations of candidate slabs, 3 runs (at most 96 atoms): from 36 s (1 face) to 5.9 min (17 faces) on 16 vCPUs (AMD EPYC), summing to 7.2 min.", "r²SCAN relaxation in a fixed cell, 4 runs (spin-polarised, cell with vacuum): from 2.1 min (36 atoms, 35 k-points, 5 steps) to 12 min (54 atoms, 25 k-points, 6 steps) on 16 vCPUs (AMD EPYC), summing to 27 min.", "r²SCAN relaxation in a fixed cell (72 atoms, 21 k-points, spin-polarised, cell with vacuum, 6 steps): 11 min on 32 vCPUs (AMD EPYC).", "r²SCAN single point, 8 runs (spin-polarised): from 1.8 min (18 atoms, 637 k-points) to 11 min (54 atoms, 49 k-points, cell with vacuum) on 16 vCPUs (AMD EPYC), summing to 48 min.", "r²SCAN single point (72 atoms, 40 k-points, spin-polarised, cell with vacuum): 7.8 min on 32 vCPUs (AMD EPYC).", "Together these used 32 vCPU-hours.", "These runs were for 5 cuts of its faces together."]}}